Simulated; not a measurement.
{"formula": "Na2I3Br6", "space_group": "C2/c", "property": "relaxed structure and formation energy", "method": {"name": "r²SCAN+rVV10", "program": "dft"}, "notes": ["DFT took every step of the relaxation. No distortion of lower symmetry was looked for, except any that an order of spins or orbitals brings, so the crystal may be unstable against one.", "The values with spin–orbit coupling rest on a further run, with no atom moved. All the others leave it out.", "The hull is built from a list of measured and predicted phases of these elements, in the same method. Most of those were relaxed by a learned potential and then loosely by DFT, which in a few left the potential's cell as it was.", "The states at the Fermi level are averaged over about 0.1 eV.", "A label such as I1 counts that element's sites, in the structure's order.", "The formation energy is relative to bcc Na, solid I₂ and solid Br₂.", "Our list of phases has no other structure of this formula, so none was compared."], "caution": "Some of these results are doubtful; see the notes after them.", "values": {"formation_energy_eV_per_atom": -0.647, "energy_above_hull_meV_per_atom": 48, "cohesive_energy_eV_per_atom": 2.06, "band_gap_eV": 0.0, "states_at_fermi_level_per_eV_per_atom": 0.33, "unenhanced_sommerfeld_coefficient_mJ_per_K2_per_mol_of_atoms": 0.77, "density_g_per_cm3": 3.99, "volume_Å3_per_atom": 34.28, "magnetic_order": "none", "formation_energy_with_spin_orbit_eV_per_atom": -0.656, "band_gap_with_spin_orbit_eV": 0.0, "states_at_fermi_level_with_spin_orbit_per_eV_per_atom": 0.34, "dimensions_of_bonding": 3, "is_polar": false, "nearest_neighbours_Å": {"I–Br": 2.68, "Na–Br": 2.89}, "neighbours": {"Na": "6 Br at 2.89 to 2.94 Å [NaBr₆ octahedron, angles 75 to 102°]", "I1": "2 Br at 2.68 Å (179° apart)", "I2": "2 Br at 2.68 and 2.69 Å (177° apart)", "Br1": "1 I at 2.68 Å and 2 Na at 2.89 and 2.93 Å", "Br2": "1 I at 2.69 Å and 2 Na at 2.90 and 2.92 Å", "Br3": "1 I at 2.68 Å and 2 Na at 2.94 Å"}, "shortest_distances_of_other_pairs_Å": {"Na–Na": 3.93}, "lowest_mixture_of_other_formulas": [{"formula": "IBr", "space_group": "Cmcm", "share_of_atoms": 0.455, "formation_energy_eV_per_atom": -0.07, "structure_is_from": "the Materials Project"}, {"formula": "NaBr", "space_group": "Fm-3m", "share_of_atoms": 0.364, "formation_energy_eV_per_atom": -1.8, "structure_is_from": "the Materials Project"}, {"formula": "IBr3", "space_group": "P-1", "share_of_atoms": 0.182, "formation_energy_eV_per_atom": -0.043, "structure_is_by_analogy": true}], "energy_above_that_mixture_meV_per_atom": 48}, "structure": {"cell": {"a": 11.598, "b": 7.748, "c": 17.209, "beta": 102.75}, "sites": [["Na", "8f", 0.0817, 0.253, 0.0032], ["I", "4e", 0, 0.0629, 0.25], ["I", "8f", 0.1676, 0.4367, 0.7538], ["Br", "8f", 0.0645, 0.0657, 0.4095], ["Br", "8f", 0.1222, 0.4251, 0.5937], ["Br", "8f", 0.2197, 0.4607, 0.9132]], "relaxed_in": "r²SCAN+rVV10", "before_relaxation": {"source": "a calculated one from the Alexandria database", "space_group": "C2/c", "cell": {"a": 11.941, "b": 8.746, "c": 17.303, "beta": 103.31}, "sites": [["Na", "8f", 0.071, 0.2501, 0.0018], ["I", "4e", 0, 0.0524, 0.25], ["I", "8f", 0.1662, 0.4334, 0.7511], ["Br", "8f", 0.0609, 0.0509, 0.4104], ["Br", "8f", 0.1183, 0.4465, 0.5907], ["Br", "8f", 0.2194, 0.4297, 0.9118]]}}, "notes_on_the_results": {"notes": ["Through its 6 Br, Na shares edges with 3 Na. That count leaves out I.", "Started from a learned potential's guess instead, DFT relaxes the crystal into another form, which isn't clearly lower.", "No lower state came from starting with parallel or opposed spins.", "Its Fermi level lies about 0.4 eV below a gap of about 1.0 eV, with 2 holes between them for every 22 atoms.", "In our runs, under 1% of the halogen-rich crystals that began from a measured structure were metals without moments. So the real crystal may distort, split its valences or take moments, and have a gap, though HSE06 seldom opened one in such a metal's own structure."], "on_the_method": {"known_error": "On compounds with a large volume per atom in our tests, it missed measured formation enthalpies by 0.06 eV per atom and volumes by 1.7% on average. Its competing phases and elements may have used any of our builds. Put on one zero, their energies agreed within 0.13 meV per atom in nine of ten, but about one magnetic run in fifty ended in another state."}}, "run_times": {"relaxation_and_ground_state": ["The learned potential PET-MAD, first guess at the structure, which DFT may not use (22 atoms): 15 s on 4 vCPUs (AMD EPYC).", "r²SCAN+rVV10 single point, 25 runs: from 6 s (22 atoms, 32 k-points, light settings) to 49 s (22 atoms, 30 k-points, spin-polarised, light settings) on 16 vCPUs (Intel Xeon), summing to 9.1 min.", "r²SCAN+rVV10 relaxation, 5 runs (22 atoms): from 12 s (24 k-points, 2 steps) to 51 s (50 k-points, 9 steps) on 16 vCPUs (Intel Xeon), summing to 2.9 min.", "r²SCAN+rVV10 single point with band energies (22 atoms, 72 k-points, bands at 106 k-points): 69 s on 16 vCPUs (Intel Xeon).", "r²SCAN+rVV10 single point with density of states (22 atoms, 30 k-points, 240-point k-mesh for the density of states): 26 s on 16 vCPUs (Intel Xeon).", "r²SCAN+rVV10+SOC single point with density of states (22 atoms, 30 k-points, 240-point k-mesh for the density of states): 78 s on 16 vCPUs (Intel Xeon).", "Together these used 4.0 vCPU-hours."]}}